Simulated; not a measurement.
{"formula": "MgCd2ZnO4", "space_group": "Imma", "property": "phonon spectrum", "method": {"name": "harmonic phonons by finite displacements in r²SCAN", "program": "The DFT code for the forces and phonopy 4.13 for the dynamical matrices, with our own scripts for the force constants, their interpolation and the sums", "known_error": "In our tests of r²SCAN on insulators without moments, the highest optical frequency at Γ, without any longitudinal shift, was typically 1.3% from the measured one (91 crystals) and the entropy at 298 K 1.2% (62), with nine in ten within about 6 and 4%, but one soft polar mode was 30% too low. Those tests had phonopy's usual interpolation, and not this one, which hasn't been tested against measurement. It's least sure for the softest sound waves, which it can make too stiff or too soft, and so for the displacements, above all in layers, chains or molecules."}, "notes": ["The force constants are from frozen waves at 5 distinct wavevectors, on a superlattice that is at least 12 Å across.", "The LO–TO splitting is from Born charges and ε∞ found by perturbation theory with r²SCAN.", "The optical frequencies at Γ are without the shift of the longitudinal modes.", "The sums over the modes are given whether or not the crystal survives to each temperature, and leave out anharmonicity and thermal expansion.", "An instability between the calculated wavevectors could be missed, as could a weak one to a uniform strain.", "The Debye temperature is that of a Debye spectrum with the same mean frequency, and can lie far from the usual one, which rests on the sound waves.", "Wavevectors q are in the reciprocal axes of the conventional cell.", "The remaining notes are on the crystal's structure and ground state.", "The gap of an oxide of Zn, Cd, In or tetravalent Sn in r²SCAN is often half the real one."], "values": {"has_imaginary_modes": false, "highest_frequency_cm-1": 540, "optical_frequencies_at_gamma_cm-1": [103, 106, 108, 112, 116, 116, 120, 122, 126, 140, 147, 159, 176, 186, 198, 205, 208, 216, 229, 231, 261, 266, 268, 276, 283, 285, 286, 291, 317, 334, 338, 346, 349, 359, 364, 370, 371, 372, 441, 442, 470, 495, 496, 496, 508], "highest_longitudinal_frequency_at_gamma_cm-1": 540, "frequencies_at_zone_boundary_cm-1": {"q = (1/2, 0, 1/2)": [77, 81, 87, 91, 104, 118, 126, 127, 131, 133, 134, 141, 147, 151, 151, 175, 178, 203, 233, 246, 246, 255, 263, 278, 281, 294, 304, 306, 310, 317, 319, 324, 335, 337, 341, 353, 353, 361, 364, 386, 455, 460, 460, 465, 476, 477, 521, 530], "q = (0, 1/2, 1/2)": [78, 81, 85, 89, 101, 111, 115, 129, 133, 134, 135, 140, 162, 164, 168, 179, 180, 194, 197, 237, 253, 265, 271, 278, 282, 286, 299, 306, 314, 316, 317, 320, 324, 338, 345, 346, 356, 357, 367, 396, 457, 461, 462, 465, 470, 483, 518, 538], "q = (0, 0, 1)": [88, 89, 94, 104, 113, 118, 124, 128, 132, 132, 139, 153, 154, 161, 162, 169, 185, 206, 207, 208, 250, 257, 267, 281, 282, 290, 291, 299, 311, 327, 332, 338, 351, 366, 369, 370, 378, 380, 393, 411, 417, 422, 464, 470, 478, 488, 488, 508], "q = (1/2, 1/2, 0)": [89, 89, 96, 96, 120, 120, 128, 128, 132, 132, 137, 137, 164, 164, 168, 168, 176, 176, 220, 220, 258, 258, 278, 278, 285, 285, 296, 296, 316, 316, 331, 331, 359, 359, 370, 370, 381, 381, 401, 401, 420, 420, 473, 473, 476, 476, 498, 498]}, "dispersion_cm-1": {"(ζ, 0, 0)": {"ζ = 0": [0, 0, 0, 104, 106, 108, 112, 115, 116, 120, 122, 126, 140, 147, 159, 177, 186, 205, 208, 210, 216, 229, 231, 261, 266, 268, 276, 283, 285, 286, 317, 334, 339, 346, 348, 359, 364, 370, 371, 372, 441, 442, 469, 495, 496, 496, 508, 530], "ζ = 1/2*": [70, 80, 100, 107, 109, 111, 117, 126, 128, 131, 134, 145, 149, 150, 153, 169, 174, 198, 241, 245, 260, 261, 265, 272, 279, 287, 301, 305, 309, 318, 320, 320, 322, 337, 338, 360, 364, 366, 371, 413, 428, 448, 468, 468, 474, 498, 504, 525], "ζ = 1": [88, 89, 94, 104, 113, 118, 124, 128, 132, 132, 139, 153, 154, 161, 162, 169, 185, 206, 207, 208, 250, 257, 267, 281, 282, 290, 291, 299, 311, 327, 332, 338, 351, 366, 369, 370, 378, 380, 393, 411, 417, 422, 464, 470, 478, 488, 488, 508]}, "(0, ζ, 0)": {"ζ = 0": [0, 0, 0, 103, 106, 108, 112, 115, 116, 120, 122, 126, 140, 149, 159, 176, 186, 198, 205, 208, 216, 229, 231, 261, 268, 276, 283, 285, 286, 291, 317, 328, 334, 343, 346, 349, 364, 370, 371, 372, 441, 442, 469, 495, 496, 496, 508, 540], "ζ = 1/2*": [71, 81, 98, 101, 116, 116, 116, 122, 127, 127, 130, 137, 151, 171, 173, 181, 183, 184, 190, 241, 268, 269, 270, 275, 281, 291, 294, 304, 309, 310, 318, 319, 323, 337, 338, 349, 361, 371, 377, 416, 428, 449, 469, 471, 473, 503, 505, 525], "ζ = 1": [88, 89, 94, 104, 113, 118, 124, 128, 132, 132, 139, 153, 154, 161, 162, 169, 185, 206, 207, 208, 250, 257, 267, 281, 282, 290, 291, 299, 311, 327, 332, 338, 351, 366, 369, 370, 378, 380, 393, 411, 417, 422, 464, 470, 478, 488, 488, 508]}, "(0, 0, ζ)": {"ζ = 0": [0, 0, 0, 103, 106, 108, 113, 115, 116, 120, 122, 128, 141, 147, 159, 176, 186, 198, 208, 211, 216, 229, 231, 266, 268, 276, 283, 285, 286, 291, 306, 317, 339, 346, 349, 359, 362, 370, 371, 372, 440, 442, 469, 495, 496, 496, 508, 535], "ζ = 1/2*": [56, 57, 100, 106, 110, 111, 118, 118, 121, 122, 126, 136, 146, 148, 160, 179, 185, 200, 209, 214, 242, 263, 268, 273, 282, 288, 293, 294, 295, 300, 317, 325, 343, 349, 351, 352, 363, 369, 370, 384, 433, 441, 464, 488, 492, 494, 503, 522], "ζ = 1": [88, 89, 94, 104, 113, 118, 124, 128, 132, 132, 139, 153, 154, 161, 162, 169, 185, 206, 207, 208, 250, 257, 267, 281, 282, 290, 291, 299, 311, 327, 332, 338, 351, 366, 369, 370, 378, 380, 393, 411, 417, 422, 464, 470, 478, 488, 488, 508]}}, "density_of_states": {"bin_width_cm-1": 40, "percent_of_modes": [0, 2, 12, 14, 9, 4, 8, 14, 11, 7, 3, 7, 6, 1]}, "mean_frequency_cm-1": 271, "mean_frequency_by_element_cm-1": {"Mg": 295, "Cd": 139, "Zn": 160, "O": 359}, "debye_temperature_of_the_mean_frequency_K": 520, "widest_gap_cm-1": 0, "zero_point_energy_meV_per_atom": 50.4, "vibrational_free_energy_meV_per_atom": {"50 K": 50, "100 K": 48, "200 K": 37, "298 K": 17, "600 K": -85, "1000 K": -276}, "vibrational_entropy_J_per_K_mol_atoms": {"50 K": 1.4, "100 K": 6.0, "200 K": 15.8, "298 K": 23.6, "600 K": 39.6, "1000 K": 52.0}, "isochoric_heat_capacity_J_per_K_mol_atoms": {"50 K": 3.6, "100 K": 10.0, "200 K": 18.0, "298 K": 21.2, "600 K": 23.9, "1000 K": 24.6}, "isochoric_specific_heat_at_298_K_J_per_g_K": 0.449, "mean_on_site_force_constant_N_per_m": {"Mg": 133, "Cd": 156, "Zn": 111, "O": 130}, "rms_displacement_along_one_axis_at_298_K_Å": {"Mg": 0.076, "Cd": 0.072, "Zn": 0.08, "O": 0.081}, "rms_displacement_along_one_axis_at_0_K_Å": {"Mg": 0.051, "Cd": 0.035, "Zn": 0.042, "O": 0.057}, "rms_displacement_by_axis_at_298_K_Å": {"Mg": {"a": 0.077, "b": 0.075, "c": 0.077}, "Cd": {"a": 0.072, "b": 0.072, "c": 0.072}, "Zn": {"a": 0.078, "b": 0.08, "c": 0.081}, "O": {"a": 0.08, "b": 0.081, "c": 0.081}}}, "structure": {"cell": {"a": 6.327, "b": 6.345, "c": 8.975}, "sites": [["Mg", "4c", 0.25, 0.25, 0.25], ["Cd", "4a", 0, 0, 0], ["Cd", "4d", 0.25, 0.25, 0.75], ["Zn", "4b", 0, 0, 0.5], ["O", "8h", 0, 0.0206, 0.2577], ["O", "8i", 0.2314, 0.25, 0.4894]], "relaxed_in": "r²SCAN", "starting_structure": "a calculated one from the Alexandria database"}, "ground_state": {"method": "r²SCAN", "program": "dft", "energy_above_hull_meV_per_atom": 77, "magnetic_order": "none"}, "notes_on_the_results": {"notes": ["For the interpolation, each force constant, apart from the dipoles' part, which is summed by Ewald's method, is shared among its pair's periodic images, with weights that fall as the seventh power of their distance, and the shares are then adjusted to meet Born and Huang's conditions of rotational invariance and zero stress. That leaves the modes at the superlattice's own wavevectors as they were calculated.", "The zone's boundary is listed only where a wave doubles the cell. The softest mode there has 87% of its kinetic energy on Cd and 11% on O, and moves the atoms mostly along b. Cd moves furthest.", "The spectrum has no gap wider than 6 cm⁻¹.", "The dispersion's lines are in the reciprocal axes of the conventional cell, and run from Γ up to the wave that doubles the primitive cell. A point with * is interpolated, which is least sure for the lowest branches, and can make a real mode imaginary, or an imaginary one real. At ζ = 0 the longitudinal modes have their shift for that direction."]}, "run_times": {"this_property": ["r²SCAN single point, 73 runs: from 17 s (16 atoms, 384 k-points) to 1.9 min (32 atoms, 192 k-points) on 16 vCPUs (AMD EPYC), summing to 73 min.", "r²SCAN DFPT permittivity and Born charges with their ground state (16 atoms, 5×5×5 k-mesh, 7×7×7 k-mesh for the density and further k-points of its own for the field's response): 1.7 min on 16 vCPUs (AMD EPYC).", "phonopy, phonon spectrum and thermal properties from given force constants (16 atoms): 15 s on 4 vCPUs (Intel Xeon).", "phonopy, phonon spectrum and thermal properties from given force constants (16 atoms): 40 s on 1 vCPU (Intel Xeon).", "phonopy, phonon density of states from given force constants (16 atoms): 17 s on 1 vCPU (Intel Xeon).", "phonopy, phonon dispersion from given force constants (16 atoms): 1 s on 1 vCPU (Intel Xeon).", "Together these used 20 vCPU-hours."]}}